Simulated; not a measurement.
{"series": "Ions by the loss of OSiH3 from SiMeₙ(OSiH3), in the gas", "what_changes": "the number of Me ligands, n", "about": "These values are gathered from the members' own records, and the series may have further members that aren't given here. A pair of members is compared in the methods that have both. The methods disagree on it if two put it in opposite orders, each by more than any stated margin, and it's otherwise too close to tell if one is within that margin. Signs are counted likewise. A percentage is null where the mean size is within the margin. Agreement between methods doesn't show that they're right.", "quantities": [{"quantity": "the threshold at 0 K of dissociative attachment, with the electron on what is lost, in eV", "methods_and_checks": ["A threshold is the least energy that an electron has to bring for the parts at rest, with no barrier or resonance calculated, and a negative one means that the step gives out energy. Single points in PySCF, in a triple-zeta basis with diffuse functions (quadruple zeta for CCSD(T)), on ωB97X-D3(BJ) structures, with a shared spin–orbit shift and, unless the value is vertical, zero-point energy. A member may never have been made. Each ion has the lowest form that any start reached. Other isomers weren't searched for, and may lie lower. Thresholds of attachment aren't checked against measurements."], "members": [{"member": "e⁻ + Si(OSiH3) → Si + SiH3O⁻", "ωB97M-V": 2.06, "PBE0-D3(BJ)": 2.01, "r²SCAN-D4": 1.95, "B2GP-PLYP-D3(BJ)": 2.06, "CCSD(T)": 1.96}, {"member": "e⁻ + SiMe(OSiH3) → SiMe + SiH3O⁻", "ωB97M-V": 2.26, "PBE0-D3(BJ)": 2.11, "r²SCAN-D4": 2.06, "B2GP-PLYP-D3(BJ)": 2.23, "CCSD(T)": 2.19}, {"member": "e⁻ + SiMe2(OSiH3) → SiMe2 + SiH3O⁻", "ωB97M-V": 1.22, "PBE0-D3(BJ)": 1.51, "r²SCAN-D4": 1.58, "B2GP-PLYP-D3(BJ)": 1.47, "CCSD(T)": 1.32}], "agreement": {"margin": 0.05, "all methods": {"on_each_member's_sign": {"agree": 3, "disagree": 0}, "on_each_pair's_order": {"agree": 3, "disagree": 0}}, "PBE0-D3(BJ) against ωB97M-V": {"on_each_member's_sign": {"agree": 3, "disagree": 0}, "on_each_pair's_order": {"agree": 3, "disagree": 0}, "mean_difference": 0.03, "mean_absolute_difference_as_percent_of_the_mean_size": 8.8, "mean_absolute_difference_in_changes_between_members_as_percent_of_their_mean_size": 42.3}, "r²SCAN-D4 against ωB97M-V": {"on_each_member's_sign": {"agree": 3, "disagree": 0}, "on_each_pair's_order": {"agree": 3, "disagree": 0}, "mean_difference": 0.0167, "mean_absolute_difference_as_percent_of_the_mean_size": 12.1, "mean_absolute_difference_in_changes_between_members_as_percent_of_their_mean_size": 53.8}, "B2GP-PLYP-D3(BJ) against ωB97M-V": {"on_each_member's_sign": {"agree": 3, "disagree": 0}, "on_each_pair's_order": {"agree": 3, "disagree": 0}, "mean_difference": 0.0733, "mean_absolute_difference_as_percent_of_the_mean_size": 5.1, "mean_absolute_difference_in_changes_between_members_as_percent_of_their_mean_size": 26.9}, "CCSD(T) against ωB97M-V": {"on_each_member's_sign": {"agree": 3, "disagree": 0}, "on_each_pair's_order": {"agree": 3, "disagree": 0}, "mean_difference": -0.0233, "mean_absolute_difference_as_percent_of_the_mean_size": 4.9, "mean_absolute_difference_in_changes_between_members_as_percent_of_their_mean_size": 19.2}}}, {"quantity": "the threshold at 0 K of dissociative ionisation, in eV", "methods_and_checks": ["A threshold is the least energy that an electron has to bring for the parts at rest, with no barrier or resonance calculated, and a negative one means that the step gives out energy. Single points in PySCF, in a triple-zeta basis with diffuse functions (quadruple zeta for CCSD(T)), on ωB97X-D3(BJ) structures, with a shared spin–orbit shift and, unless the value is vertical, zero-point energy. A member may never have been made. Each ion has the lowest form that any start reached. Other isomers weren't searched for, and may lie lower. The check that follows covers only the members that are marked as within it. On 16 measured thresholds of dissociative ionisation (of halomethanes, three hydrides and three carbonyls), ωB97M-V is off by a mean of 0.25 eV (2.1%), which passes the limit of 3% that was set beforehand, as do its trends."], "members": [{"member": "e⁻ + Si(OSiH3) → Si⁺ + SiH3O + 2 e⁻", "ωB97M-V": 13.12, "PBE0-D3(BJ)": 13.26, "r²SCAN-D4": 13.33, "B2GP-PLYP-D3(BJ)": 13.26, "CCSD(T)": 13.34}, {"member": "e⁻ + SiMe(OSiH3) → SiMe⁺ + SiH3O + 2 e⁻", "ωB97M-V": 12.21, "PBE0-D3(BJ)": 12.26, "r²SCAN-D4": 12.31, "B2GP-PLYP-D3(BJ)": 12.39, "CCSD(T)": 12.46}, {"member": "e⁻ + SiMe2(OSiH3) → SiMe2⁺ + SiH3O + 2 e⁻", "ωB97M-V": 12.13, "PBE0-D3(BJ)": 12.13, "r²SCAN-D4": 12.15, "B2GP-PLYP-D3(BJ)": 12.31, "CCSD(T)": 12.43}], "agreement": {"margin": 0.05, "all methods": {"on_each_member's_sign": {"agree": 3, "disagree": 0}, "on_each_pair's_order": {"agree": 2, "disagree": 0, "too_close_to_tell": 1}}, "PBE0-D3(BJ) against ωB97M-V": {"on_each_member's_sign": {"agree": 3, "disagree": 0}, "on_each_pair's_order": {"agree": 3, "disagree": 0}, "mean_difference": 0.0633, "mean_absolute_difference_as_percent_of_the_mean_size": 0.5, "mean_absolute_difference_in_changes_between_members_as_percent_of_their_mean_size": 14.1}, "r²SCAN-D4 against ωB97M-V": {"on_each_member's_sign": {"agree": 3, "disagree": 0}, "on_each_pair's_order": {"agree": 3, "disagree": 0}, "mean_difference": 0.11, "mean_absolute_difference_as_percent_of_the_mean_size": 0.9, "mean_absolute_difference_in_changes_between_members_as_percent_of_their_mean_size": 19.2}, "B2GP-PLYP-D3(BJ) against ωB97M-V": {"on_each_member's_sign": {"agree": 3, "disagree": 0}, "on_each_pair's_order": {"agree": 3, "disagree": 0}, "mean_difference": 0.167, "mean_absolute_difference_as_percent_of_the_mean_size": 1.3, "mean_absolute_difference_in_changes_between_members_as_percent_of_their_mean_size": 4.0}, "CCSD(T) against ωB97M-V": {"on_each_member's_sign": {"agree": 3, "disagree": 0}, "on_each_pair's_order": {"agree": 2, "disagree": 0, "too_close_to_tell": 1}, "mean_difference": 0.257, "mean_absolute_difference_as_percent_of_the_mean_size": 2.1, "mean_absolute_difference_in_changes_between_members_as_percent_of_their_mean_size": 8.1}}}, {"quantity": "the threshold at 0 K of dissociative attachment, with the electron on what remains, in eV", "methods_and_checks": ["A threshold is the least energy that an electron has to bring for the parts at rest, with no barrier or resonance calculated, and a negative one means that the step gives out energy. Single points in PySCF, in a triple-zeta basis with diffuse functions (quadruple zeta for CCSD(T)), on ωB97X-D3(BJ) structures, with a shared spin–orbit shift and, unless the value is vertical, zero-point energy. A member may never have been made. Each ion has the lowest form that any start reached. Other isomers weren't searched for, and may lie lower. Thresholds of attachment aren't checked against measurements."], "members": [{"member": "e⁻ + Si(OSiH3) → Si⁻ + SiH3O", "ωB97M-V": 3.95, "PBE0-D3(BJ)": 3.62, "r²SCAN-D4": 3.51, "B2GP-PLYP-D3(BJ)": 4.01, "CCSD(T)": 3.82}, {"member": "e⁻ + SiMe(OSiH3) → SiMe⁻ + SiH3O", "ωB97M-V": 4.72, "PBE0-D3(BJ)": 4.27, "r²SCAN-D4": 4.14, "B2GP-PLYP-D3(BJ)": 4.69, "CCSD(T)": 4.62}, {"member": "e⁻ + SiMe2(OSiH3) → SiMe2⁻ + SiH3O", "ωB97M-V": 4.07, "PBE0-D3(BJ)": 4.01, "r²SCAN-D4": 4.01, "B2GP-PLYP-D3(BJ)": 4.26, "CCSD(T)": 4.14}], "agreement": {"margin": 0.05, "all methods": {"on_each_member's_sign": {"agree": 3, "disagree": 0}, "on_each_pair's_order": {"agree": 3, "disagree": 0}}, "PBE0-D3(BJ) against ωB97M-V": {"on_each_member's_sign": {"agree": 3, "disagree": 0}, "on_each_pair's_order": {"agree": 3, "disagree": 0}, "mean_difference": -0.28, "mean_absolute_difference_as_percent_of_the_mean_size": 6.6, "mean_absolute_difference_in_changes_between_members_as_percent_of_their_mean_size": 50.6}, "r²SCAN-D4 against ωB97M-V": {"on_each_member's_sign": {"agree": 3, "disagree": 0}, "on_each_pair's_order": {"agree": 3, "disagree": 0}, "mean_difference": -0.36, "mean_absolute_difference_as_percent_of_the_mean_size": 8.5, "mean_absolute_difference_in_changes_between_members_as_percent_of_their_mean_size": 67.5}, "B2GP-PLYP-D3(BJ) against ωB97M-V": {"on_each_member's_sign": {"agree": 3, "disagree": 0}, "on_each_pair's_order": {"agree": 3, "disagree": 0}, "mean_difference": 0.0733, "mean_absolute_difference_as_percent_of_the_mean_size": 2.2, "mean_absolute_difference_in_changes_between_members_as_percent_of_their_mean_size": 28.6}, "CCSD(T) against ωB97M-V": {"on_each_member's_sign": {"agree": 3, "disagree": 0}, "on_each_pair's_order": {"agree": 3, "disagree": 0}, "mean_difference": -0.0533, "mean_absolute_difference_as_percent_of_the_mean_size": 2.4, "mean_absolute_difference_in_changes_between_members_as_percent_of_their_mean_size": 26.0}}}]}